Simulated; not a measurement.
{"formula": "Sc5CdZn4", "space_group": "P4/mmm", "property": "relaxed structure and formation energy", "method": {"name": "r²SCAN", "program": "dft", "known_error": "On alloys and other crystals with few anions or none in our tests, it missed measured formation enthalpies by 0.05 eV per atom and volumes by 1.5% on average. Its competing phases and elements may have used any of our builds. Put on one zero, their energies agreed within 0.13 meV per atom in nine of ten, but about one magnetic run in fifty ended in another state."}, "notes": ["A learned potential took the relaxation's first steps, and DFT finished it. No distortion of lower symmetry was looked for, except any that an order of spins or orbitals brings, so the crystal may be unstable against one.", "The hull is built from a list of measured and predicted phases of these elements, in the same method. Most of those were relaxed by a learned potential and then loosely by DFT, which in a few left the potential's cell as it was.", "In our tests the cohesive energies of 22 transition metals missed by 0.4 eV per atom on average, and a compound carries its elements' errors in proportion.", "The states at the Fermi level are averaged over about 0.1 eV.", "A label such as Sc1 counts that element's sites, in the structure's order.", "The formation energy is relative to hcp Sc (ferromagnetic in r²SCAN, unlike the real metal; the moments lower that metal by about 40 meV per Sc atom), hcp Cd and hcp Zn.", "Our list of phases has no other structure of this formula, so none was compared."], "values": {"formation_energy_eV_per_atom": -0.39, "energy_above_hull_meV_per_atom": 1, "cohesive_energy_eV_per_atom": 3.1, "band_gap_eV": 0.0, "states_at_fermi_level_per_eV_per_atom": 0.78, "unenhanced_sommerfeld_coefficient_mJ_per_K2_per_mol_of_atoms": 1.83, "density_g_per_cm3": 5.2, "volume_Å3_per_atom": 19.13, "magnetic_order": "none", "dimensions_of_bonding": 3, "is_polar": false, "nearest_neighbours_Å": {"Sc–Zn": 2.88, "Sc–Cd": 3.05}, "neighbours": {"Sc1": "8 Zn at 2.89 Å and 6 Sc (2 at 3.32 and 4 at 3.35 Å)", "Sc2": "8 Zn (4 at 2.88 and 4 at 2.89 Å) and 6 Sc (1 at 3.29, 1 at 3.32 and 4 at 3.35 Å)", "Sc3": "4 Zn at 2.88 Å, 4 Cd at 3.05 Å and 5 Sc (1 at 3.29 and 4 at 3.35 Å)", "Cd": "8 Sc at 3.05 Å and 4 Cd at 3.35 Å", "Zn1": "8 Sc at 2.89 Å and 6 Zn (1 at 3.29, 1 at 3.33 and 4 at 3.35 Å)", "Zn2": "8 Sc at 2.88 Å and 5 Zn (1 at 3.29 and 4 at 3.35 Å)"}, "shortest_distances_of_other_pairs_Å": {"Cd–Zn": 3.57}, "lowest_mixture_of_other_formulas": [{"formula": "ScZn", "space_group": "Pm-3m", "share_of_atoms": 0.8, "formation_energy_eV_per_atom": -0.407, "structure_is_from": "the Materials Project"}, {"formula": "ScCd", "space_group": "Pm-3m", "share_of_atoms": 0.2, "formation_energy_eV_per_atom": -0.325, "structure_is_from": "the Materials Project"}], "energy_above_that_mixture_meV_per_atom": 1}, "structure": {"cell": {"a": 3.348, "c": 17.059}, "sites": [["Sc", "1a", 0, 0, 0], ["Sc", "2g", 0, 0, 0.1944], ["Sc", "2g", 0, 0, 0.3871], ["Cd", "1d", 0.5, 0.5, 0.5], ["Zn", "2h", 0.5, 0.5, 0.0976], ["Zn", "2h", 0.5, 0.5, 0.2905]], "relaxed_in": "r²SCAN", "before_relaxation": {"source": "a calculated one from the Alexandria database", "space_group": "P4/mmm", "cell": {"a": 3.361, "c": 17.211}, "sites": [["Sc", "1a", 0, 0, 0], ["Sc", "2g", 0, 0, 0.1937], ["Sc", "2g", 0, 0, 0.3856], ["Cd", "1d", 0.5, 0.5, 0.5], ["Zn", "2h", 0.5, 0.5, 0.0971], ["Zn", "2h", 0.5, 0.5, 0.2898]]}}, "notes_on_the_results": {"notes": ["The relaxed crystal is itself among the listed phases, one from Alexandria.", "No lower state came from starting with parallel or opposed spins."]}, "run_times": {"relaxation_and_ground_state": ["The learned potential PET-MAD, first guess at the structure, which DFT may not use (10 atoms): 16 s on 4 vCPUs (AMD EPYC).", "r²SCAN single point, 11 runs: from 5 s (10 atoms, 162 k-points, light settings) to 17 s (10 atoms, 162 k-points, spin-polarised, light settings) on 4 vCPUs (AMD EPYC), summing to 1.8 min.", "r²SCAN single point, 2 runs (20 atoms, spin-polarised, light settings): 6 s (98 k-points) and 10 s (100 k-points) on 16 vCPUs (AMD EPYC).", "r²SCAN relaxation (10 atoms, 256 k-points, 4 steps): 6 s on 16 vCPUs (Intel Xeon).", "r²SCAN single point with band energies (10 atoms, 288 k-points, bands at 141 k-points): 8 s on 16 vCPUs (AMD EPYC).", "Together these used 16 vCPU-minutes."]}}